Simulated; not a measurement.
{"formula": "Rb2CeUS4", "space_group": "P2/m", "property": "relaxed structure and formation energy", "method": {"name": "r²SCAN+rVV10", "program": "dft", "known_error": "On compounds of Pa to Cm in our tests, with or without rVV10, it missed over 50 measured formation enthalpies by 0.07 to 0.08 eV per atom and 147 volumes by 2.2% on average. Its competing phases and elements may have used any of our builds. Put on one zero, their energies agreed within 0.13 meV per atom in nine of ten, but about one magnetic run in fifty ended in another state."}, "notes": ["A learned potential took the relaxation's first steps, and DFT finished it. No distortion of lower symmetry was looked for, except any that an order of spins or orbitals brings, so the crystal may be unstable against one.", "The values with spin–orbit coupling rest on a further run, with no atom moved and the spins started along c. All the others leave it out. With Pa to Cm we haven't tested the coupling's effect on the formation energy against measurement, and it can differ much between functionals and between programs.", "The hull is built from a list of measured and predicted phases of these elements, in the same method. Most of those were relaxed by a learned potential and then loosely by DFT, which in a few left the potential's cell as it was.", "In our tests the cohesive energies of Th to Cm missed by up to 1 eV per atom.", "A label such as Rb1 counts that element's sites, in the structure's order.", "The formation energy is relative to bcc Rb, fcc Ce, α-U and orthorhombic S₈.", "Our list of phases has no other structure of this formula, so none was compared.", "r²SCAN leaves the 4f electron of trivalent Ce at the Fermi level, which can make an insulator a metal. A partly filled 4f shell has several states in r²SCAN, and a calculation can end in one that is up to 0.1 eV per atom above the lowest.", "A partly filled 5f shell has several states in r²SCAN, and a calculation can end in one that is up to 0.1 eV per atom above the lowest, with another gap and another ranking of the magnetic orders.", "The moments on uranium are the spins alone, without the orbital moment, which opposes the spin and is usually as large or larger. The real moments on uranium, and their order, may be quite different, or they may vanish.", "Uranium has no stable isotope, so this crystal is radioactive.", "r²SCAN+rVV10 can choose the wrong magnetic order, or give one to a crystal that really has none.", "The moment on Ce is the spin alone, without the orbital moment, which opposes the spin and is usually larger."], "caution": "Some of these results are doubtful; see the notes after them.", "values": {"formation_energy_eV_per_atom": -1.943, "energy_above_hull_meV_per_atom": 0, "cohesive_energy_eV_per_atom": 4.98, "band_gap_eV": 0.07, "gap_is_direct": false, "least_direct_gap_eV": 0.08, "density_g_per_cm3": 4.83, "volume_Å3_per_atom": 29.12, "magnetic_order": "ferromagnetic", "kind_of_order_is_decided_in_this_method": false, "net_moment_μB_per_formula_unit": 4.0, "formation_energy_with_spin_orbit_eV_per_atom": -1.93, "band_gap_with_spin_orbit_eV": 0.0, "dimensions_of_bonding": 3, "is_polar": false, "nearest_neighbours_Å": {"U–S": 2.83, "Ce–S": 2.88, "Rb–S": 3.32}, "neighbours": {"Rb1": "6 S (4 at 3.35 and 2 at 3.36 Å) [RbS₆ octahedron, angles 78 to 102°]", "Rb2": "6 S at 3.32 Å [RbS₆ octahedron, angles 77 to 103°]", "Ce": "6 S at 2.88 Å [CeS₆ octahedron, angles 85 to 95°]", "U": "6 S (2 at 2.83 and 4 at 2.85 Å) [US₆ octahedron, angles 85 to 95°]", "S1": "1 U at 2.83 Å, 2 Ce at 2.88 Å and 3 Rb (2 at 3.32 and 1 at 3.36 Å)", "S2": "2 U at 2.85 Å, 1 Ce at 2.88 Å and 3 Rb (1 at 3.32 and 2 at 3.35 Å)"}, "lowest_mixture_of_other_formulas": [{"formula": "RbCeS2", "space_group": "R-3m", "share_of_atoms": 0.5, "formation_energy_eV_per_atom": -2.128, "structure_is_from": "the Materials Project"}, {"formula": "RbUS2", "space_group": "R-3m", "share_of_atoms": 0.5, "formation_energy_eV_per_atom": -1.752, "structure_is_from": "Alexandria"}], "energy_above_that_mixture_meV_per_atom": -3}, "structure": {"cell": {"a": 7.281, "b": 4.199, "c": 7.995, "beta": 107.63}, "sites": [["Rb", "1a", 0, 0, 0], ["Rb", "1e", 0.5, 0.5, 0], ["Ce", "1f", 0, 0.5, 0.5], ["U", "1g", 0.5, 0, 0.5], ["S", "2m", 0.2377, 0, 0.6994], ["S", "2n", 0.2711, 0.5, 0.3018]], "relaxed_in": "r²SCAN+rVV10", "before_relaxation": {"source": "a calculated one from the Alexandria database", "space_group": "P2/m", "cell": {"a": 7.197, "b": 4.148, "c": 8.09, "beta": 107.22}, "sites": [["Rb", "1a", 0, 0, 0], ["Rb", "1e", 0.5, 0.5, 0], ["Ce", "1f", 0, 0.5, 0.5], ["U", "1g", 0.5, 0, 0.5], ["S", "2m", 0.2393, 0, 0.6963], ["S", "2n", 0.2759, 0.5, 0.3068]]}}, "notes_on_the_results": {"notes": ["Through its 6 S, Ce shares edges with 2 Ce and 4 U. Through its 6 S, U shares edges with 4 Ce and 2 U. That count leaves out Rb.", "The magnetic order is undecided, since an order that lay near or below parallel spins in rougher runs has no final run on this structure.", "The band gap is indirect, from Γ to the zone-boundary point k = (0.5, 0.5, −0.5). Both edges of the gap belong to the majority spin. The least direct gap within one spin lies at Γ. r²SCAN puts the filled 5f levels of uranium too high and the empty ones too low, so the real gap may be much wider than r²SCAN's. Here k is in the reciprocal axes of the conventional cell.", "With spin–orbit coupling it has no gap, as the valence and conduction bands, of both spins together, overlap by at least 0.08 eV."]}, "run_times": {"relaxation_and_ground_state": ["The learned potential PET-OMat, first guess at the structure, which DFT may not use (8 atoms): 10 s on 4 vCPUs (AMD EPYC).", "r²SCAN+rVV10 single point (8 atoms, 48 k-points, spin-polarised): 84 s on 4 vCPUs (AMD EPYC).", "r²SCAN+rVV10 single point, 15 runs (spin-polarised): from 46 s (8 atoms, 200 k-points, light settings) to 6.7 min (16 atoms, 120 k-points, light settings) on 16 vCPUs, summing to 34 min.", "r²SCAN+rVV10 relaxation (8 atoms, 168 k-points, spin-polarised, 6 steps): 4.3 min on 16 vCPUs (Intel Xeon).", "r²SCAN+rVV10 relaxation, 3 runs (16 atoms, spin-polarised, 4 steps): from 8.8 min (48 k-points) to 56 min (6×6×6 k-mesh) on 32 vCPUs (Intel Xeon), summing to 1.9 h.", "r²SCAN+rVV10 single point (8 atoms, 200 k-points, light settings): 18 s on 4 vCPUs (Intel Xeon).", "r²SCAN+rVV10 single point, 7 runs (spin-polarised): from 37 s (16 atoms, 120 k-points, light settings) to 1.8 min (8 atoms, 420 k-points) on 16 vCPUs (Intel Xeon), summing to 7.6 min.", "r²SCAN+rVV10 relaxation, with its SCF unconverged, 3 runs (16 atoms, spin-polarised): from 2.0 min (48 k-points) to 13 min (6×6×6 k-mesh) on 16 vCPUs, summing to 25 min.", "r²SCAN+rVV10 single point with band energies, 4 runs (8 atoms, spin-polarised): from 30 s (128 k-points, bands at 16 k-points) to 3.4 min (420 k-points, bands at 15 k-points) on 16 vCPUs (Intel Xeon), summing to 6.8 min.", "r²SCAN+rVV10+SOC single point with band energies (8 atoms, 128 k-points, bands at 16 k-points): 1.9 min on 16 vCPUs (Intel Xeon).", "Together these used 83 vCPU-hours."]}}